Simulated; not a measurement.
{"formula": "BaSb2O6", "space_group": "P-31m", "property": "point defect", "of": {"defect": "W on Sb's site"}, "method": {"name": "r²SCAN supercell at one k-point, searched from several starting structures in PBEsol, relaxed in VASP, given its energies by single points in our DFT code, corrected for its size, and set against HSE06's band edges", "program": "VASP 6.6.1 for the supercells' structures, with our DFT code for their energies, our DFT code for the band edges and the permittivity, and pydefect 0.10.1 for the correction", "known_error": "Twenty donors' levels were 0.15 eV from measured ones on average, but the seven deeper than 0.1 eV were 0.4 off and the worst 1.4; formation energies were 0.5 eV off for Schottky and Frenkel pairs, nearly all in halides, and a like calculation of neutral oxygen vacancies was 0.8 eV off. All those tests but the oxygen vacancies' had VASP's energies for the supercells, and not our DFT code's. The cells weren't relaxed again in our DFT code, which would usually change the energies only slightly. A capture's relaxation and emission peak are more sensitive to that."}, "notes": ["Charges from +1 to −1 were calculated, in a supercell of 72 atoms whose images lie 10.6 Å apart. There, at one mean-value k-point, away from Γ, VASP relaxed ten defect structures with PBEsol, and then, with r²SCAN, the best at each charge that the defect held. A relaxation stops, often at its first step in the second functional, once it is predicted to gain under 4 meV more in the first or 8 meV in the second, and that gain is counted. One that runs out of steps may have up to 50 meV left. The size correction (after Kumagai and Oba) uses a static permittivity of 7.7 to 10.1 by axis.", "Where W has a partly filled d or f shell, its levels are less sure, since r²SCAN misplaces such a shell.", "Spin–orbit coupling is left out, though it is strong in the 5d shell of W, so any level or spin that involves that shell is less sure.", "The remaining notes are on the crystal's structure and ground state.", "The gap in r²SCAN is typically 20 to 30% too narrow, by our tests."], "caution": "Some of these results are doubtful; see the notes after them.", "values": {"host_band_gap_eV": 4.83, "stable_charges": [1, 0], "transition_levels": [{"charges": "+1/0", "above_valence_band_eV": 3.75, "below_conduction_band_eV": 1.08}], "formation_energy_with_fermi_level_at_valence_band_top_eV": {"+1": -2.46, "0": 1.3, "-1": 6.15}, "formation_energy_with_fermi_level_in_mid_gap_eV": -0.04, "growth_for_these_energies": {"favours_the_defect": "most", "chemical_potentials_from_elements_at_0_K_eV": {"W": -4.19, "Sb": -1.12}, "in_equilibrium_with": ["solid SbO₂ from the Materials Project", "solid BaWO₄ from the Materials Project"]}, "unpaired_electrons": {"+1": 0, "0": 1}, "capture_of_a_carrier": {"charge_before": 0, "captures": "hole", "zero_phonon_line_eV": 3.75, "relaxation_energy_eV": 0.84, "mean_phonon_energy_meV": 73, "huang_rhys_factor": 11.5, "classical_barrier_to_nonradiative_capture_eV": 2.52, "emission_peak_if_radiative_eV": 2.91, "emission_width_at_300_K_eV": 0.62}}, "structure": {"cell": {"a": 5.323, "c": 5.808}, "sites": [["Ba", "1a", 0, 0, 0], ["Sb", "2d", "1/3", "2/3", 0.5], ["O", "6k", 0.3851, 0, 0.6928]], "relaxed_in": "r²SCAN", "starting_structure": "a measured one from the Crystallography Open Database"}, "ground_state": {"method": "r²SCAN", "program": "our DFT code", "energy_above_hull_meV_per_atom": 0, "magnetic_order": "none"}, "notes_on_the_results": {"notes": ["Aligned by the mean electrostatic potential, HSE06's valence-band top lies 0.80 eV below r²SCAN's, and its conduction-band bottom 0.31 eV above r²SCAN's, whose gap is 3.72 eV with the supercell's settings. These values leave out spin–orbit coupling, which hardly changes the ground state's gap. Unless it is said below, a deep level stays put while those edges move, so its depth changes by that edge's shift.", "The formation energies and levels are from single points in our DFT code with r²SCAN, at the same k-point, on the structures that VASP relaxed: the perfect cell's and the defect's at charges of +1, 0 and −1. The elements' energies are our DFT code's too, as the chemical potentials are. The structures, the spins, the orbitals that decide which states count and the relaxation that follows a capture are VASP's. So are r²SCAN's own gap and band edges above, and the energy by which the perfect crystal traps a carrier, which therefore compares only roughly with the energies here.", "No negative state was found to be stable in the gap (though the crossing (0/−1) lies only 0.03 eV inside the conduction band).", "At a charge of +1, it has 6 O at 1.93 Å, where Sb had 6 O at 2.00 Å. At a charge of 0, with one unpaired electron and 79% of the atoms' spin on one W, it has 6 O at 1.97 Å, where Sb had 6 O at 2.00 Å.", "At a charge of 0 the defect can capture a hole from the valence-band top, which frees 3.75 eV. The atoms then move, by 2.3 amu^½ Å in mass-weighted distance, and give 0.84 eV to phonons, so the emission peaks at 2.91 eV. Of that relaxation, 0.42 eV is the correction for the cell's size, mostly for the ions' polarisation beyond it. The motion and its forces are only those within the cell. By the forces that set off that motion, the phonons' mean energy is 73 meV, and so the Huang–Rhys factor is 11. That makes the band 0.58 eV wide at half its height in the cold, and 0.62 eV at 300 K. The two states' parabolas cross 2.5 eV up, which is the classical barrier to capture without light. Any error in HSE06's gap passes into these energies. Stiff modes rule the phonons' mean energy, so the Huang–Rhys factor is a lower bound. This isn't the light of a transition within W's own d or f shells, which wasn't calculated. The hole is taken from its band's edge, though by this method it first traps itself in this crystal, by 1.00 eV, which would lower the zero-phonon line by as much. In our tests in GaN, this method's emission peaks were 0.15 to 0.9 eV too low.", "O₂ is taken as no richer than at 1000 K and 1 bar, and all else is at 0 K. With the Fermi level less than 2.46 eV above the valence-band top its energy is below zero, so it would form until it had pushed the Fermi level back.", "Only the nearest neighbours are listed, so longer bonds may be left out. HSE06 often makes so wide a gap too narrow, by a few tenths of an eV or, in the widest, by over 2 eV, so levels may lie further from one edge or both than is given, and one just inside the true gap may be missed. The edges' error also passes into the formation energies of charged states, and of those with a shallow or localised carrier.", "The remaining notes are on the crystal's structure and ground state.", "Learned potentials relaxed some other structures of this formula and put them higher, and DFT didn't calculate them, so one may still be lower."]}, "run_times": {"this_property": ["Our DFT code, r²SCAN single point, 5 runs: from 6 s (9 atoms, 81 k-points) to 2.3 min (72 atoms, 1 k-point, spin-polarised) on 4 vCPUs, summing to 5.1 min.", "Our DFT code, HSE06 single point with band energies (9 atoms, 4×4×4 k-mesh, bands at 2 k-points): 26 s on 16 vCPUs (AMD EPYC).", "Our DFT code, r²SCAN single point with band energies (9 atoms, 180 k-points, bands at 4 k-points): 10 s on 4 vCPUs (AMD EPYC).", "Our DFT code, r²SCAN DFPT Γ-point phonons, permittivity and Born charges with their ground state (9 atoms, 81 k-points, further k-points of its own for the field's response): 18 s on 16 vCPUs (AMD EPYC).", "pydefect, finite-size charge corrections, 11 runs: 2 to 4 s each on 4 vCPUs (AMD EPYC), summing to 35 s.", "Its runs, timed or not, include those on the perfect crystal, and any on an element, but not those behind its hull of competing phases."]}}